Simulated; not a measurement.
{"step": "CH2NCCH* → CHCN* + CH2*", "face": "η₂-CuAl(001)", "about": "Part of a network of reactions for the thermal atomic layer deposition of CuAl on itself. The slab was cut from the crystal at rev-vdW-DF2's lattice (a = 12.064, b = 4.085, c = 6.914 Å), and is 11.3 Å thick, with its lowest 70% of atoms held and Al and Cu outermost. That cell is monoclinic, with β = 124.9°. In rev-vdW-DF2 it had the lowest surface energy of 43 endings of 6 low-index faces that aren't polar, each in its smallest cell, at chemical potentials midway between those of the film's equilibria with its two neighbouring solids. In rev-vdW-DF2's tests of this slab with Cl, CO and an adatom, a finer k-mesh than the energies' moved an energy of adsorption by up to 0.02 eV (1.6%), a wider cell (where the site was the same) by 0.01 eV (1.1%), and more held layers by 0.05 eV (3.6%), where the percentages are of those energies' mean size. The film is taken to be this form of the crystal, though it may grow in another, or be amorphous.", "method": "Plane-wave PAW DFT in our DFT code. rev-vdW-DF2 made the structures and vibrations, from starts that learned potentials proposed, and r²SCAN+rVV10, optB88-vdW and RPBE are single points on those structures. optB88-vdW is close kin to rev-vdW-DF2, so their agreement shows little, and RPBE has no dispersion, so it binds large fragments too weakly. A star marks what is adsorbed. Each fragment is alone in its cell on a clean face, where a film that grows is crowded and rough. Energies are electronic, with no zero-point energy unless they say so. The slab is Al60Cu55, with its lowest 80 atoms held, in a cell of 1.23 nm² by 27.5 Å, with a dipole correction. Its k-mesh is 2×2 shifted for structures and 3×3 shifted for energies, which are extrapolated from a Gaussian smearing of 0.2 eV. Each energy had a search for lower electronic states. rev-vdW-DF2's also tested for a magnet, and the other methods have spin only where it found one. Wavenumbers are with the slab held still, so by the reduced mass the stretch of a bond to one of its atoms is too low, by up to about half where that atom is much the lighter. Reactants and products are each at their lowest found, and apart, from runs that aren't among those timed here. Free molecules and solids were relaxed in rev-vdW-DF2 too, in cells and meshes of their own, and each method has one cutoff for them and the slab. Atoms count as bonded within 1.22 times the sum of their covalent radii plus 0.1 Å, and hollows of different stacking aren't told apart.", "search": "The learned potential PET-MAD began 18 scans and 40 guesses with the bonds half made, and refined the lowest, which it also tried at 24 other places. Another learned potential climbed from 32 copies of the lowest tops. DFT tried 3 of the lowest paths, and a lower one may exist. Moves between sites and conformers are taken to be faster than the step. One calculator jumped between all these structures, which is the likely cause of any warning on its trajectory's energy.", "known_errors": ["Against 15 barriers of small molecules on Ru, Rh, Ir and NiAl, derived from measurements (three are those of functionals that match molecular beams, one of them RPBE), the mean absolute error was 0.41 eV (46% of the mean size) in rev-vdW-DF2, 0.50 (55%) in r²SCAN+rVV10, 0.35 (39%) in optB88-vdW and 0.16 (18%) in RPBE. On average rev-vdW-DF2 put the 7 from the gas 0.56 eV (77%) too low, the 5 splittings on the surface 0.29 eV (31%) too low and the 3 recombinations 0.28 eV (22%) too high. In rev-vdW-DF2, 29 differences between them of over 0.2 eV (0.87 on average) were 58% off, and 86% had the right sign. So rev-vdW-DF2 missed our pass mark (0.2 eV and 25%, with differences under 50% off and 85% right in sign). RPBE met it. Trends between faces are barely tested. No measured case had a halogen, a precursor or a large ligand, or was on Mo or a silicide.", "A random 162 steps were searched again on PET-MAD alone, about three times as hard and from another seed. In rev-vdW-DF2 its top was over 0.1 eV lower (about 14% of a typical barrier) in 24, and that much higher in 11. Only 10 of the lower ones were converged saddles that lead to the products, and those were at most 0.5 eV lower.", "As a test of the program alone, VASP made r²SCAN+rVV10 single points on the same structures for 1099 steps of smaller fragments without spin. Its barriers differed from our DFT code's by a mean 0.004 eV (0.6% of their mean size), and by at most 0.03."], "outcome": "The top is a saddle that was converged on DFT's forces, with a negative curvature along its mode. DFT relaxations from its two sides gave the structures before and after it. Those could stop at 0.05 eV/Å, so either may be a shelf and no true minimum.", "top_above_the_reactants_eV": {"rev-vdW-DF2": 1.36, "r²SCAN+rVV10": 1.3, "optB88-vdW": 1.23, "RPBE": 1.25, "range": "0.13 eV, 10% of their mean size (0.13 eV without RPBE)"}, "top_above_the_free_molecule_eV": {"rev-vdW-DF2": -2.14, "r²SCAN+rVV10": -2.4, "optB88-vdW": -2.39, "RPBE": -1.34, "range": "1.06 eV, 51% of their mean size (0.26 eV without RPBE)", "signs": "agree"}, "reaction_energy_eV": {"rev-vdW-DF2": -0.47, "r²SCAN+rVV10": -0.36, "optB88-vdW": -0.6, "RPBE": -0.51, "range": "0.24 eV, 49% of their mean size (0.24 eV without RPBE)", "signs": "agree"}, "rates": {"about": "By transition-state theory, at kT/h over the highest in free energy of the top and the two sides, with no tunnelling, diffusion or count of equivalent paths. Where two fragments meet, a constant is per site, and is to be multiplied by both coverages. The adsorbate's atoms vibrate harmonically on a rigid slab, with imaginary modes and those under 50 cm⁻¹ raised to that, which understates the entropy of what is loosely bound.", "°C": [200, 300, 400], "forward": {"rev-vdW-DF2_zero_point_change_to_the_top_eV": -0.15, "rev-vdW-DF2_prefactor_over_the_top_at_300_°C_per_s": "8.6e+13", "log10_rate_constant_per_s": {"rev-vdW-DF2": [0.9, 3.3, 5.0], "r²SCAN+rVV10": [1.5, 3.8, 5.4], "optB88-vdW": [2.2, 4.4, 5.9], "RPBE": [2.0, 4.2, 5.8], "range": [1.3, 1.1, 0.9], "range_without_RPBE": [1.3, 1.1, 0.9]}}, "backward": {"rev-vdW-DF2_zero_point_change_to_the_top_eV": -0.06, "rev-vdW-DF2_prefactor_over_the_top_at_300_°C_per_s": "5.0e+13", "log10_rate_constant_per_s": {"rev-vdW-DF2": [-5.2, -1.8, 0.6], "r²SCAN+rVV10": [-3.5, -0.4, 1.7], "optB88-vdW": [-5.3, -1.9, 0.5], "RPBE": [-4.6, -1.3, 1.0], "range": [1.8, 1.5, 1.2], "range_without_RPBE": [1.8, 1.5, 1.2]}}, "from_the_gas": {"about": "Of an ideal gas that is trapped at every collision, and then either leaves or takes this step, on 15 sites a nm².", "collisions_per_site_and_s_at_10_Pa": [11000.0, 10000.0, 9300.0], "log10_chance_per_collision": {"rev-vdW-DF2": [0.0, 0.0, 0.0], "r²SCAN+rVV10": [0.0, 0.0, 0.0], "optB88-vdW": [0.0, 0.0, 0.0], "RPBE": [0.0, 0.0, 0.0], "range": [0.0, 0.0, 0.0], "range_without_RPBE": [0.0, 0.0, 0.0]}}}, "in_rev-vdW-DF2": {"apart": {"CH2NCCH*": "C to 1 Al (×2); N to 1 Al", "CH2*": "C to 2 Al", "CHCN*": "C to 2 Al; N to 1 Al"}, "along_the_path": {"before": {"eV_against_the_top_on_the_structures_mesh": -1.37, "parting_N4–C5_Å": 1.49, "bonded": "C to 1 Al (×2); N to 1 Al"}, "top": {"eV_against_the_top_on_the_structures_mesh": 0.0, "parting_N4–C5_Å": 2.71, "bonded": "C to 1 Al (×2); N to 1 Al"}, "after": {"eV_against_the_top_on_the_structures_mesh": -0.93, "parting_N4–C5_Å": 4.17, "bonded": "C to 1 Al; N to 1 Al; C to 1 Al and 1 Cu"}}, "at_the_top": {"bonds_to_the_slab_Å": {"C1–Al(s)": [1.98], "N4–Al(s)": [1.89], "C5–Al(s)": [1.92]}, "own_bonds_Å": {"C1–H2": 1.09, "C1–C3": 1.32, "C3–N4": 1.22, "C5–H6": 1.1, "C5–H7": 1.1}, "bader_charge_e": -2.11, "bader_charges_e": {"C1": -0.57, "H2": 0.08, "C3": 0.58, "N4": -1.51, "C5": -0.74, "H6": 0.02, "H7": 0.03}, "work_function_eV": {"clean": 4.09, "with_it": 4.43}, "moment_of_the_cell_μB": 0.46, "largest_move_of_a_slab_atom_Å": 0.43, "wavenumbers_cm-1": "160i 79 112 124 170 295 366 426 450 535 541 565 613 699 931 1221 1324 1922 2986 3074 3130", "structure_Å": "C1 0.00 0.00 2.13; H2 -0.71 0.23 2.93; C3 1.30 0.22 2.17; N4 2.49 0.34 1.92; C5 3.58 -2.14 2.04; H6 4.47 -1.57 2.32; H7 3.01 -2.47 2.92; Al(s) -0.43 -0.57 0.29; Al(s) 2.95 0.98 0.21; Al(s) 3.11 -2.60 0.24"}}, "notes": ["No barrier was sought between the gas and its adsorbed state."], "run_times": ["a search for a fragment's poses with the learned potential PET-MAD (122 atoms): 845 s on 16 vCPUs (Intel Xeon).", "a search for a step's saddles with the learned potential PET-MAD (122 atoms): 1,636 s on 16 vCPUs (Intel Xeon).", "rev-vdW-DF2 search for a saddle and its ends in our DFT code, with the learned potential PET-MAD choosing the steps (122 atoms): 1,529 s on 16 vCPUs (AMD EPYC).", "rev-vdW-DF2 relaxation of a slab in our DFT code (115 atoms): 109 s on 16 vCPUs (Intel Xeon).", "rev-vdW-DF2 single point on a slab in our DFT code, with a search for lower electronic states, 3 runs (115 to 122 atoms): 61 to 1,636 s each on 16 vCPUs (Intel Xeon).", "r²SCAN+rVV10 single point on a slab in our DFT code, with a search for lower electronic states (115 atoms): 171 s on 16 vCPUs (AMD EPYC).", "optB88-vdW single point on a slab in our DFT code, with a search for lower electronic states (115 atoms): 266 s on 16 vCPUs (Intel Xeon).", "RPBE single point on a slab in our DFT code, with a search for lower electronic states (115 atoms): 43 s on 16 vCPUs (AMD EPYC).", "searches for saddles and their ends with a learned potential, and not DFT (122 atoms): 15 s on one shared H100.", "r²SCAN+rVV10 single point on a slab in our DFT code, with a search for lower electronic states (122 atoms): 344 s on 32 vCPUs (AMD EPYC).", "optB88-vdW single point on a slab in our DFT code, with a search for lower electronic states (122 atoms): 243 s on 32 vCPUs (AMD EPYC).", "RPBE single point on a slab in our DFT code, with a search for lower electronic states (122 atoms): 243 s on 32 vCPUs (AMD EPYC).", "rev-vdW-DF2 force constants of an adsorbate by finite differences in our DFT code, 2 runs (122 atoms): 587 to 746 s each on 16 vCPUs (AMD EPYC, Intel Xeon)."]}